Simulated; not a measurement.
{"formula": "Mg2HgZn2Se5", "space_group": "I-4m2", "property": "electronic permittivity and Born charges", "method": {"name": "HSE06 perturbation theory, with the ions held, on the structure from r²SCAN+rVV10", "program": "dft", "known_error": "In our tests of HSE06 on 19 crystals without moments, the electronic permittivity was typically 2% from the measured one, and at worst 35% too low."}, "notes": ["Those differ slightly, which adds to the error of any difference between the runs, and can by itself fail a check.", "The indices and the reflectance, at normal incidence, hold well below the gap and above the vibrations, and the polarisability is by Clausius and Mossotti's relation. A single permittivity is a mean over directions, and the single index and the reflectance follow from the mean electronic permittivity. The principal indices are listed lowest first, and the birefringence is their spread.", "Tensors have x along a and y in the plane of a and b, and a Born tensor is that of the atom at its site's listed position, with a row for each direction of the field. An element's sites are numbered in the structure's order.", "The structure's stability wasn't tested in HSE06.", "The values leave out spin–orbit coupling.", "The remaining notes are on the crystal's structure and ground state.", "The gap in r²SCAN+rVV10 is typically 20 to 30% too narrow, by our tests."], "caution": "Some of these results are doubtful; see the notes after them.", "values": {"electronic_permittivity": 5.74, "refractive_index": 2.4, "principal_refractive_indices": [2.356, 2.417, 2.417], "birefringence": 0.061, "reflectance_below_the_gap": 0.169, "electronic_polarisability_Å3_per_formula_unit": 36.7, "electronic_permittivity_tensor": [[5.84, 0, 0], [0, 5.84, 0], [0, 0, 5.55]], "born_charges_e": [{"site": "Mg", "mean": 2.03, "tensor": [[1.86, 0, 0], [0, 1.8, 0], [0, 0, 2.43]]}, {"site": "Hg", "mean": 2.47, "tensor": [[2.68, 0, 0], [0, 2.68, 0], [0, 0, 2.06]]}, {"site": "Zn", "mean": 2.03, "tensor": [[2.09, 0, 0], [0, 2.25, 0], [0, 0, 1.75]]}, {"site": "Se1", "mean": -2.1, "tensor": [[-1.91, 0, 0], [0, -1.91, 0], [0, 0, -2.49]]}, {"site": "Se2", "mean": -2.14, "tensor": [[-2.23, 0, 0], [0, -2.36, 0], [0, 0, -1.83]]}, {"site": "Se3", "mean": -2.1, "tensor": [[-1.84, 0, 0], [0, -2.34, 0], [0, 0, -2.13]]}]}, "structure": {"cell": {"a": 4.123, "c": 29.506}, "sites": [["Mg", "4e", 0, 0, 0.1987], ["Hg", "2a", 0, 0, 0], ["Zn", "4e", 0, 0, 0.3985], ["Se", "2c", 0, 0.5, 0.25], ["Se", "4f", 0, 0.5, 0.0562], ["Se", "4f", 0, 0.5, 0.6475]], "relaxed_in": "r²SCAN+rVV10", "starting_structure": "a calculated one, made by putting other elements into a structure from the Materials Project or the Crystallography Open Database and relaxing it with the learned potential PET-OMat"}, "ground_state": {"method": "r²SCAN+rVV10", "program": "dft", "energy_above_hull_meV_per_atom": 29, "magnetic_order": "none"}, "notes_on_the_results": {"notes": ["The field's k-mesh was a little too coarse. So HSE06's response is corrected by two thirds of the change that r²SCAN shows from that mesh to a converged one, since HSE06's electronic permittivity changed by about that share in our tests. Uncorrected, the mean electronic permittivity is 5.66.", "Where the gap without exact exchange is narrow or closed, as it is here, HSE06's electronic permittivity can be far off."]}, "run_times": {"this_property": ["HSE06 single point (10 atoms, 49 k-points): 26 s on 16 vCPUs (AMD EPYC).", "HSE06 DFPT permittivity and Born charges with their ground state (10 atoms, 49 k-points): 9.8 min on 32 vCPUs (AMD EPYC).", "r²SCAN DFPT permittivity and Born charges with their ground state (10 atoms, 49 k-points): 76 s on 16 vCPUs (AMD EPYC).", "r²SCAN DFPT permittivity and Born charges with their ground state (10 atoms, 128 k-points, further k-points of its own for the field's response): 5 s on one H100 GPU.", "Together these used 5.7 vCPU-hours and 5 s of an H100."]}}